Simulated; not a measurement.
{"formula": "Fe2InSnO6", "space_group": "P1", "property": "band gap and magnetic moments under pressure", "method": {"name": "r²SCAN+U (U = 2.5 eV on Fe), from cells of slightly less and more volume with the shape and atoms relaxed, at 0 K", "program": "dft", "known_error": "In our tests of r²SCAN on nine mostly stiff crystals without moments, the gap's dE/d ln V was on average 1.0 eV from the measured one and its dE/dP 7 meV per GPa, though a soft crystal's error per GPa can be many times that, and those tests say nothing of a magnet's slopes."}, "notes": ["The slopes leave out spin–orbit coupling, which can change them.", "The remaining notes are on the crystal's structure and ground state.", "In our tests on oxides, the gap in r²SCAN with a U missed measured ones by 0.5 eV on average, and was about as often too wide as too narrow.", "r²SCAN+U can choose the wrong magnetic order, or give one to a crystal that really has none.", "With a U, an order of the d orbitals can distort a crystal far more than it really does."], "caution": "The crystal's structure or ground state is in some doubt; see the notes after the results.", "values": {"gap_slope_with_pressure_meV_per_GPa": 12.5, "gap_slope_with_log_volume_eV": -2.27, "least_direct_gap_slope_with_log_volume_eV": -2.94, "log_moment_slope_with_log_volume": 0.14, "hydrostatic_bulk_modulus_GPa": 182}, "structure": {"cell": {"a": 5.291, "b": 5.331, "c": 5.586, "alpha": 90.84, "beta": 117.63, "gamma": 119.67}, "sites": [["Fe", "1a", 0, 0, 0], ["Fe", "1a", 0.0014, 0.5036, 0.4954], ["In", "1a", 0.4243, 0.712, 0.1377], ["Sn", "1a", 0.4175, 0.2081, 0.626], ["O", "1a", 0.202, 0.3926, 0.3199], ["O", "1a", 0.205, 0.2849, 0.8199], ["O", "1a", 0.4964, 0.1129, 0.3108], ["O", "1a", 0.5332, 0.9223, 0.8168], ["O", "1a", 0.8987, 0.6107, 0.8103], ["O", "1a", 0.9258, 0.8167, 0.3143]], "relaxed_in": "r²SCAN+U (U = 2.5 eV on Fe)", "starting_structure": "a calculated one from the Alexandria database"}, "ground_state": {"method": "r²SCAN+U", "program": "dft", "energy_above_hull_meV_per_atom": 39, "band_gap_eV": 0.85, "band_gap_with_spin_orbit_eV": 0.85, "magnetic_order": "ferrimagnetic"}, "notes_on_the_results": {"notes": ["With 2% less and more volume (steps of 0.02 in ln V), and the shape and atoms relaxed, in the same magnetic order, the pressure changes by +3.78 and −3.49 GPa, which is a bulk modulus of 182 GPa. Each 1% of volume changes a by 0.25%, b by 0.27% and c by 0.40%, and the angles too.", "The r²SCAN+U gap changes by +45 meV when squeezed and by −46 meV when stretched, so dE/d ln V is −2.27 eV and dE/dP is 12.5 meV per GPa.", "The least direct gap changes by +59 meV when squeezed and by −58 meV when stretched, so its dE/d ln V is −2.94 eV and its dE/dP is 16.2 meV per GPa.", "The integral of the spin density's size, which is 0.85 μB per atom, changes by −0.28% when squeezed and by +0.27% when stretched, so d ln m/d ln V is 0.14. The net moment doesn't change.", "The remaining notes are on the crystal's structure and ground state.", "The crystal's relaxation began in space group R3 with 10 atoms in the primitive cell, and didn't keep that symmetry.", "The lowest calculated mixture of competing phases rests on the fitted energy of Fe, with which that metal's compounds are usually off by 0.1 eV for each of its atoms, and seldom by over 0.3. Alloys and other metal-rich compounds of Fe are left out in r²SCAN+U, and one of them might lower the mixture."]}, "run_times": {"this_property": ["r²SCAN+U relaxation in a fixed cell, 9 runs (10 atoms, 7×7×7 k-mesh, spin-polarised): from 36 s (2 steps) to 7.1 min (6 steps) on 16 vCPUs, summing to 28 min.", "r²SCAN+U single point with band energies, 3 runs (10 atoms, 7×7×7 k-mesh, spin-polarised): from 25 s (bands at 127 k-points) to 57 s (bands at 157 k-points) on 16 vCPUs, summing to 1.9 min.", "Together these used 7.9 vCPU-hours."]}}